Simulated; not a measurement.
{"formula": "SrCaO2", "space_group": "I4_1/amd", "property": "point defect", "of": {"defect": "La on Ca's site"}, "method": {"name": "r²SCAN supercell at one k-point, searched from several starting structures in PBEsol, relaxed in VASP, given its energies by single points in our DFT code, corrected for its size, and set against HSE06's band edges", "program": "VASP 6.6.1 for the supercells' structures, with our DFT code for their energies, our DFT code for the band edges and the permittivity, and pydefect 0.10.1 for the correction", "known_error": "Twenty donors' levels were 0.15 eV from measured ones on average, but the seven deeper than 0.1 eV were 0.4 off and the worst 1.4; formation energies were 0.5 eV off for Schottky and Frenkel pairs, nearly all in halides, and a like calculation of neutral oxygen vacancies was 0.8 eV off. All those tests but the oxygen vacancies' had VASP's energies for the supercells, and not our DFT code's. The cells weren't relaxed again in our DFT code, which would usually change the energies only slightly."}, "notes": ["Charges from +1 to −1 were calculated, in a supercell of 64 atoms whose images lie 10.0 Å apart. There, at one mean-value k-point, away from Γ, VASP relaxed eight defect structures with PBEsol, and then, with r²SCAN, the best at each charge that the defect held. A relaxation stops, often at its first step in the second functional, once it is predicted to gain under 4 meV more in the first or 8 meV in the second, and that gain is counted. One that runs out of steps may have up to 50 meV left. The size correction (after Kumagai and Oba) uses a static permittivity of 16 to 22 by axis.", "The remaining notes are on the crystal's structure and ground state.", "The gap in r²SCAN is typically 20 to 30% too narrow, by our tests."], "caution": "Some of these results are doubtful; see the notes after them.", "structure": {"origin_choice": 2, "cell": {"a": 5, "c": 9.926}, "sites": [["Sr", "4a", 0, 0.75, 0.125], ["Ca", "4b", 0, 0.25, 0.375], ["O", "8e", 0, 0.25, 0.1351]], "relaxed_in": "r²SCAN", "starting_structure": "a calculated one from the Alexandria database"}, "values": {"host_band_gap_eV": 5.02, "stable_charges": [1, 0], "further_charges_may_be_stable": true, "transition_levels": [{"charges": "+1/0", "above_valence_band_eV": 5.0, "below_conduction_band_eV": 0.02, "kind": "shallow donor"}], "formation_energy_with_fermi_level_at_valence_band_top_eV": {"+1": -3.94, "0": 1.06}, "formation_energy_with_fermi_level_in_mid_gap_eV": -1.43, "growth_for_these_energies": {"favours_the_defect": "most", "chemical_potentials_from_elements_at_0_K_eV": {"La": -0.28, "Ca": -0.49}, "in_equilibrium_with": ["the phases into which the crystal would decompose, in its place", "elemental Sr", "solid CaO from the Materials Project", "solid SrO from the Materials Project", "solid La₂O₃ from the Materials Project"]}}, "ground_state": {"method": "r²SCAN", "program": "our DFT code", "energy_above_hull_meV_per_atom": 35, "magnetic_order": "none"}, "notes_on_the_results": {"notes": ["Aligned by the mean electrostatic potential, HSE06's valence-band top lies 0.73 eV below r²SCAN's, and its conduction-band bottom 0.35 eV above r²SCAN's, whose gap is 3.94 eV with the supercell's settings. Unless it is said below, a deep level stays put while those edges move, so its depth changes by that edge's shift.", "The formation energies and levels are from single points in our DFT code with r²SCAN, at the same k-point, on the structures that VASP relaxed: the perfect cell's and the defect's at charges of +1, 0 and −1. The elements' energies are our DFT code's too, as the chemical potentials are. The structures, the spins, the orbitals that decide which states count and the band masses are VASP's. So are r²SCAN's own gap and band edges above.", "The level (+1/0) is shallow: no deeper state of its electron was found by a search that began in PBEsol, and a hydrogen-like model with a calculated band mass of 0.54 free-electron masses binds it by roughly 0.019 eV.", "At a charge of +1, it has 6 O at 2.40 to 2.48 Å, where Ca had 6 O at 2.38 to 2.50 Å.", "These energies put the crystal 35 meV per atom above its competing phases of other formulas, so it is taken as level with them, which narrows the chemical potentials' range or fixes them.", "Where La has a partly filled d or f shell, its levels are less sure, since r²SCAN misplaces such a shell. At a charge of −1 the extra electrons spread widely from each of the search's usual starting structures that settled in PBEsol, whose conduction band lies too low. So three distorted starting structures were relaxed again at a k-point where that band lies 0.76 eV higher. None gave a settled structure with those electrons localised in the gap. A DX centre isn't ruled out.", "With the Fermi level at the valence-band top, the formation energy is 6.54 eV at a charge of −1. By these runs that charge is never stable, and in a larger cell the defect may not keep it.", "O₂ is taken as no richer than at 1000 K and 1 bar, and all else is at 0 K. With the Fermi level less than 3.94 eV above the valence-band top its energy is below zero, so it would form until it had pushed the Fermi level back.", "Only the nearest neighbours are listed, so longer bonds may be left out. HSE06 often makes so wide a gap too narrow, by a few tenths of an eV or, in the widest, by over 2 eV, so levels may lie further from one edge or both than is given, and one just inside the true gap may be missed. The edges' error also passes into the formation energies of charged states, and of those with a shallow or localised carrier.", "The remaining notes are on the crystal's structure and ground state.", "Another structure of this formula, one from Alexandria in space group R-3m, lies 6 meV per atom below the crystal."]}, "run_times": {"this_property": ["Our DFT code, r²SCAN single point (8 atoms, 75 k-points): 4 s on 4 vCPUs (AMD EPYC).", "Our DFT code, HSE06 single point with band energies (8 atoms, 75 k-points, bands at 1 k-point): 17 s on 16 vCPUs (AMD EPYC).", "Our DFT code, r²SCAN single point with band energies (8 atoms, 147 k-points, bands at 4 k-points): 5 s on 4 vCPUs (AMD EPYC).", "Our DFT code, r²SCAN DFPT Γ-point phonons, permittivity and Born charges with their ground state (8 atoms, 75 k-points, further k-points of its own for the field's response): 26 s on 4 vCPUs (AMD EPYC).", "pydefect, finite-size charge corrections, 9 runs: 2 to 3 s each on 4 vCPUs (AMD EPYC), summing to 20 s.", "Our DFT code, r²SCAN single point, 4 runs (64 atoms, 1 k-point): from 12 s to 48 s (spin-polarised) on 4 vCPUs (Intel Xeon), summing to 1.9 min.", "Its runs, timed or not, include those on the perfect crystal, and any on an element, but not those behind its hull of competing phases."]}}